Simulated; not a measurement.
{"property": "adsorption energy", "adsorbate": "W(CO)6", "adsorbate_name": "hexacarbonyltungsten", "adsorbate_formula": "C6O6W", "surface": "Ir(111), with a quarter layer of O in fcc hollows (2×2)", "series": ["Adsorption of the metal carbonyls on Ir(111), with a quarter layer of O in fcc hollows (2×2), changing the metal", "Adsorption of compounds of W on Ir(111), with a quarter layer of O in fcc hollows (2×2), changing the ligands", "Adsorption of W(CO)6 on metals with adsorbed O, changing the metal, with its usual cover of O"], "definition": "The energy of the slab with one adsorbate, less those of the relaxed clean slab and the free adsorbate, so that a negative one means binding. It has no zero-point, thermal or spin–orbit term.", "method": "Plane-wave PAW DFT, with a dipole correction and Gaussian smearing of 0.2 eV, extrapolated to none. r²SCAN+rVV10 relaxed the slabs at a cutoff of 570 eV with a shifted 2×2 mesh, and their energies are single points with a shifted 3×3 mesh. rev-vdW-DF2 and vdW-DF2 each relaxed the lowest structure and its references again, with no search of its own (so a looser form may be lower in it) and with the slab scaled to its own lattice, at 510 eV (570 for vdW-DF2). The free adsorbate is in a box, at Γ with 0.01 eV of smearing, relaxed from a conformer that the learned potential OrbMol chose. The DFT code's cutoffs are the middle of a smooth edge, and its single points have its search for lower electronic states. The slab's runs have no spin, and that with the adsorbate was tested for a magnetic state.", "slab": "The slab was cut from the bulk crystal, with 4 atomic layers. The lowest 2 are held at the bulk's places. Its cell has 64 Ir and 4 O, and one adsorbate on one side, which is 0.98 per nm².", "search": "The learned potential PET-MAD with D3 and another learned potential proposed poses from 240 starts and 64 further moves. DFT took a few steps in 14 trials, and went on to relax 5. The search was for the whole molecule, and didn't look for its reactions, whose products may lie much lower. DFT also started from the structure that was found for Mo(CO)6 on the same slab, with its metal replaced. Starts were put in contact, so a barrier may lie between the gas and a structure here.", "known_errors": "This sort of face wasn't checked against measurements. On others r²SCAN+rVV10 mostly bound small adsorbates too strongly, with mean errors of 23% for atoms, radicals and CO on bare metals, 31% for other molecules there and 41% on bare conducting compounds. Against the RPA on its own structures, on Cu, Ru, Mo and TiN, r²SCAN+rVV10 bound molecules more strongly by 0.42 eV on average (44%, in 38 cases), and atoms and radicals by 0.45 eV (12%, in 17). rev-vdW-DF2 did so by 21% and 13%. In 70 random cases, two searches that were at least as thorough as this one differed by over 0.05 eV in five (by up to 1.2 eV, or about 50%), and in a sixth only one of them found a minimum with the molecule whole. So a lower structure is missed in a few per cent or more. In 25 cases, 1.3 to 2 times the area moved the energy by 0.02 eV on average (1%), and 0.19 at most. On ten metallic faces two more held layers moved CO's and O's energies by 0.06 eV on average (2%), and by 0.13 at most. ", "adsorption_energy_eV": {"r²SCAN+rVV10": -1.08, "rev-vdW-DF2": -0.65, "vdW-DF2": null}, "why_null": {"vdW-DF2": "It didn't keep this form in that functional. It is split into C5O5W (bonded to the surface's O) and CO (bonded to the surface's Ir). Within the adsorbate 1 W–C bond opened. Within the slab 2 Ir–O bonds opened and 2 Ir–O bonds formed."}, "agreement": "The 2 functionals agree on the sign. They span 0.43 eV, or 40% of r²SCAN+rVV10's value.", "lower_product_from_another_start": {"about": "So in r²SCAN+rVV10 the whole adsorbate is at best metastable. The barrier to this wasn't calculated and may be high, and other products may lie lower.", "binding": "It is split into C4O4W (bonded to the surface's Ir and O) and 2 × CO (bonded to the surface's Ir). Within the adsorbate 2 W–C bonds opened.", "energy_from_the_same_zero_eV": {"r²SCAN+rVV10": -4.51, "rev-vdW-DF2": -3.79, "vdW-DF2": -2.28}}, "in_r²SCAN+rVV10": {"geometry": {"about": "A bond here is a distance within 0.4 Å of the sum of two covalent radii, or 0.3 Å with H.", "binding": "1 of its C is bonded to 1 Ir of the surface; 1 of its O is bonded to 1 Ir of the surface. Within the slab 2 Ir–O bonds opened and 2 Ir–O bonds formed.", "bonds_to_the_surface": {"adsorbate C (which had bonds to 1 O and 1 W) to surface Ir (which had 1 O among its neighbours)": {"ang": [1.93], "bond_index_ICOBI": [0.82]}, "adsorbate O (which had bonds to 1 C) to surface Ir (which had 1 O among its neighbours)": {"ang": [2.26], "bond_index_ICOBI": [0.21]}}, "height_of_its_lowest_C_over_the_outermost_O_ang": 0.62, "its_most_changed_bonds_free_and_adsorbed_ang": {"W–C": [[2.048, 2.194], [2.048, 2.097], [2.048, 2.003], [2.048, 2.074]], "C–O": [[1.142, 1.222], [1.142, 1.147], [1.142, 1.139], [1.142, 1.14]]}, "angles_free_and_adsorbed_deg": {"at its bonded C": [[179.9], [134.7]]}, "largest_move_in_the_slab_but_for_H_ang": {"O": 2.65}, "shortest_distance_to_its_periodic_images_ang": 4.47}, "parts_of_the_energy_eV": {"straining_the_slab": 0.63, "straining_the_adsorbate": 1.61, "between_its_periodic_images_without_the_slab": -0.01, "joining_the_two_in_those_shapes": -3.31}, "rVV10's_term_within_the_whole_eV": -1.0, "bader_charges_e": {"net_on_the_adsorbate's_atoms": -0.03, "at_its_closest_bonds_before_and_after": {"adsorbate C (which had bonds to 1 O and 1 W)": [0.9, 0.62], "adsorbate O (which had bonds to 1 C)": [-1.17, -1.15], "surface Ir (which had 1 O among its neighbours)": [0.23, -0.01]}}, "dipole_of_the_free_adsorbate_debye": 0.0, "work_function_clean_and_covered_eV": [5.76, 5.26], "d_band_centre_of_the_clean_site_from_the_fermi_level_eV": {"Ir": -2.52}, "other_relaxed_structures": [{"binding": "No atom of it is within bonding distance of the surface, and it has no ordinary hydrogen bond.", "energy_from_the_same_zero_eV": -0.86}], "structure": {"about": "In Å, from the slab's nearest atom, with z along the outward normal.", "cell_ang": [[10.844, 0.0, 0.0], [-5.422, 9.391, 0.0], [0.0, 0.0, 29.0]], "adsorbate": ["W -0.10 -0.94 2.89", "C -0.40 0.72 4.01", "O -0.60 1.61 4.70", "C 1.95 -0.93 3.03", "O 3.08 -0.91 3.20", "C 0.45 0.81 1.69", "O 1.02 1.87 1.92", "C -0.02 -1.68 4.74", "O 0.06 -2.07 5.82", "C -2.18 -0.96 2.89", "O -3.30 -0.97 3.06", "C -0.09 -2.99 2.46", "O -0.10 -4.13 2.57"], "nearest_atoms_of_the_slab": ["Ir 0.00 0.00 0.00", "Ir 1.34 2.39 -0.25", "Ir -0.04 -4.70 -0.27", "O -2.79 -3.15 1.05", "Ir -1.36 -2.32 -0.21", "O 2.72 -3.12 1.08", "Ir 1.29 -2.34 -0.18", "Ir 2.68 0.01 -0.29", "Ir -1.40 2.38 -0.25", "O -2.69 1.57 1.11", "Ir -2.73 0.03 -0.21", "Ir -4.16 -2.31 -0.20", "Ir 3.99 2.38 -0.21", "Ir -0.04 4.67 -0.27", "Ir 4.09 -2.33 -0.19", "Ir -2.74 -4.73 -0.21"]}}, "as_the_other_functionals_relaxed_it": {"rev-vdW-DF2": {"lattice_longer_by_percent": 0.6, "bond_from_its_C_to_Ir_ang": 1.94}}, "orbital_levels_from_the_vacuum_eV": {"about": "An empty level within 1.2 eV of the vacuum is left out.", "r²SCAN+rVV10": {"free_adsorbate": {"highest_filled": -6.6, "lowest_empty": -2.74}}}, "runs_below": "They are those on the slab with its adsorbate, and any that ran out of memory. The references' had like inputs, and are left out with their warnings. The first steps were stopped after six on purpose, which the DFT code can call a failure.", "run_times": ["relaxations with a learned potential, and not DFT (81 atoms): 56 s on one shared H100.", "search for poses with the learned potential PET-MAD-S 1.6.0 and D3 (81 atoms): 1,189 s on 16 vCPUs (AMD EPYC).", "r²SCAN+rVV10 first steps from several poses in the DFT code, 4 runs (81 atoms): 496 to 1,169 s each on 8 vCPUs (AMD EPYC).", "r²SCAN+rVV10 relaxation, 5 runs (81 atoms): 141 to 1,483 s each on 8 vCPUs (AMD EPYC, Intel Xeon).", "r²SCAN+rVV10 single point (81 atoms): 1,996 s on 16 vCPUs (AMD EPYC).", "r²SCAN+rVV10 single point, 2 runs (81 atoms): 393 to 483 s each on 8 vCPUs (AMD EPYC).", "rev-vdW-DF2 relaxation, 2 runs (81 atoms): 554 to 817 s each on 8 vCPUs (AMD EPYC, Intel Xeon).", "rev-vdW-DF2 single point, 2 runs (81 atoms): 107 to 119 s each on 8 vCPUs (AMD EPYC).", "vdW-DF2 relaxation, 2 runs (81 atoms): 711 to 1,595 s each on 8 vCPUs (AMD EPYC, Intel Xeon).", "vdW-DF2 single point, 2 runs (81 atoms): 94 to 192 s each on 16 vCPUs (Intel Xeon)."]}